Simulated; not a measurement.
{"formula": "Hf3Ni12Ga", "space_group": "P4/mmm", "property": "plasma frequency and Fermi velocity", "method": {"name": "r²SCAN", "program": "The DFT code and BoltzTraP2 26.3.1", "known_error": "In our tests on 28 metals, its plasma frequencies missed the measured ones by 13% in the median and were mostly too high, most of all in the magnets Fe and FeSn, at 1.7 and 2.6 times the measured."}, "notes": ["BoltzTraP2 interpolated the bands from 4662 irreducible k-points. The sums over the Fermi surface are at 300 K, without spin–orbit coupling. The plasma frequency is Drude's, unscreened. All electrons are taken to have one mean free path λ, which isn't calculated. Correlations that make electrons heavier are left out.", "These are the figures of the magnetic order that is given, and can change much with that order."], "caution": "The crystal's structure or ground state is in some doubt; see the notes after the results.", "values": {"plasma_frequency_eV": 2.12, "rms_fermi_velocity_1e5_m_per_s": 2.25, "resistivity_times_mean_free_path_1e-16_ohm_m2": 36.0, "lowest_plasma_frequency_eV": 1.78, "highest_plasma_frequency_eV": 2.27, "resistivity_times_mean_free_path_along_best_axis_1e-16_ohm_m2": 30.4, "resistivity_times_mean_free_path_along_worst_axis_1e-16_ohm_m2": 57.0, "spin_polarisation_of_current_percent": 9}, "structure": {"cell": {"a": 3.672, "c": 14.477}, "sites": [["Hf", "1a", 0, 0, 0], ["Hf", "2g", 0, 0, 0.2577], ["Ni", "1c", 0.5, 0.5, 0], ["Ni", "1d", 0.5, 0.5, 0.5], ["Ni", "2h", 0.5, 0.5, 0.2556], ["Ni", "4i", 0, 0.5, 0.1279], ["Ni", "4i", 0, 0.5, 0.3843], ["Ga", "1b", 0, 0, 0.5]], "relaxed_in": "r²SCAN", "starting_structure": "a calculated one from the Alexandria database"}, "ground_state": {"method": "r²SCAN", "program": "dft", "energy_above_hull_meV_per_atom": 12, "magnetic_order": "ferromagnetic", "kind_of_order_is_decided_in_this_method": false}, "notes_on_the_results": {"notes": ["The plasma frequency is 2.27 eV in the ab plane and 1.78 along c, with a root mean square of 2.12.", "The resistivity times λ is 30.4 × 10⁻¹⁶ Ω m² in the ab plane and 57.0 along c, with a harmonic mean of 36.0.", "The mean plasma frequency is 1.57 eV for the majority spin and 1.43 eV for the minority spin, which add in squares. In these sums the two spins have 0.06 and 0.35 states per eV and atom, with root-mean-square velocities of 4.22 and 1.65 × 10⁵ m/s. With one relaxation time, the current's spin polarisation is 9%, in favour of the majority spin.", "The remaining notes are on the crystal's structure and ground state.", "The magnetic order is undecided, since the lowest states are too close to rank with confidence. DFT often gives a metal weak moments that the real one lacks, so this one's may not be real."]}, "run_times": {"this_property": ["r²SCAN single point with band energies, 32 runs (16 atoms, 1,296 k-points, spin-polarised): from 50 s (bands at 311 k-points) to 3.3 min (bands at 310 k-points) on 16 vCPUs, summing to 58 min.", "BoltzTraP2, band interpolation and Boltzmann transport, 5 runs (16 atoms, 24 bands): from 8 s (56 irreducible k-points) to 27 s (1,710 irreducible k-points) on 4 vCPUs (AMD EPYC), summing to 70 s.", "BoltzTraP2, band interpolation and Boltzmann transport (16 atoms, 24 bands, 4,662 irreducible k-points): 1.7 min on 32 vCPUs (AMD EPYC).", "Together these used 16 vCPU-hours."]}}